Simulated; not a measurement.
{"formula": "Ca3Al2", "space_group": "C2/c", "property": "relaxed structure and formation energy", "method": {"name": "r²SCAN", "program": "dft", "known_error": "On alloys and other crystals with few anions or none in our tests, it missed measured formation enthalpies by 0.05 eV per atom and volumes by 1.5% on average. Its competing phases and elements may have used any of our builds. Put on one zero, their energies agreed within 0.13 meV per atom in nine of ten, but about one magnetic run in fifty ended in another state."}, "notes": ["A learned potential took the relaxation's first steps, and DFT finished it. No distortion of lower symmetry was looked for, except any that an order of spins or orbitals brings, so the crystal may be unstable against one.", "The hull is built from a list of measured and predicted phases of these elements, in the same method. Most of those were relaxed by a learned potential and then loosely by DFT, which in a few left the potential's cell as it was.", "The states at the Fermi level are averaged over about 0.1 eV.", "A label such as Ca1 counts that element's sites, in the structure's order.", "The formation energy is relative to fcc Ca and fcc Al."], "values": {"formation_energy_eV_per_atom": -0.226, "energy_above_hull_meV_per_atom": 18, "cohesive_energy_eV_per_atom": 2.91, "band_gap_eV": 0.0, "states_at_fermi_level_per_eV_per_atom": 0.56, "unenhanced_sommerfeld_coefficient_mJ_per_K2_per_mol_of_atoms": 1.32, "density_g_per_cm3": 1.99, "volume_Å3_per_atom": 29.12, "magnetic_order": "none", "dimensions_of_bonding": 3, "is_polar": false, "nearest_neighbours_Å": {"Al–Al": 2.61, "Ca–Al": 3.17}, "neighbours": {"Ca1": "6 Al (2 at 3.30, 2 at 3.46 and 2 at 3.51 Å) and 8 Ca at 3.41 to 4.10 Å", "Ca2": "6 Al at 3.17 to 3.50 Å and 6 Ca at 3.41 to 4.10 Å", "Al": "1 Al at 2.61 Å and 9 Ca at 3.17 to 3.51 Å"}, "lowest_mixture_of_other_formulas": [{"formula": "Ca8Al3", "space_group": "P-1", "share_of_atoms": 0.55, "formation_energy_eV_per_atom": -0.185, "structure_is_from": "the Materials Project"}, {"formula": "Ca4Al5", "space_group": "P6_3/mmc", "share_of_atoms": 0.45, "formation_energy_eV_per_atom": -0.315, "structure_is_by_analogy": true}], "energy_above_that_mixture_meV_per_atom": 18}, "measured": ["Measured on Ca60Al40 (amorphous): Sommerfeld coefficient 1.67 mJ/(K²·mol of atoms) (low-temperature specific heat).", "Measured on Ca60Al40 (amorphous): Sommerfeld coefficient 1.64 mJ/(K²·mol of atoms) (low-temperature specific heat).", "Measured on Ca60Al40 (amorphous): density 1.96 g/cm³ (metallic glass).", "Measured on Ca60Al40 (amorphous): density 1.96 g/cm³."], "structure": {"cell": {"a": 8.639, "b": 8.37, "c": 8.534, "beta": 109.32}, "sites": [["Ca", "4e", 0, 0.18, 0.25], ["Ca", "8f", 0.2044, 0.4559, 0.9734], ["Al", "8f", 0.0931, 0.2091, 0.657]], "relaxed_in": "r²SCAN", "before_relaxation": {"source": "a calculated one, made by putting other elements into a structure from the Materials Project or the Crystallography Open Database and relaxing it with the learned potential PET-OMat", "space_group": "C2/c", "cell": {"a": 8.609, "b": 8.382, "c": 8.51, "beta": 108.42}, "sites": [["Ca", "4e", 0, 0.1832, 0.25], ["Ca", "8f", 0.2051, 0.455, 0.9763], ["Al", "8f", 0.0948, 0.2104, 0.6562]]}}, "notes_on_the_results": {"notes": ["Another structure of this formula, one from Alexandria in space group P4_2/mnm, lies 1 meV per atom above the crystal, which counts as a tie, and has nearly the same volume.", "No lower state came from starting with parallel or opposed spins."]}, "run_times": {"relaxation_and_ground_state": ["The learned potential PET-MAD, first guess at the structure, which DFT may not use (10 atoms): 10 s on 4 vCPUs (Intel Xeon).", "r²SCAN single point, 11 runs: from 10 s (10 atoms, 128 k-points, light settings) to 71 s (10 atoms, 128 k-points, spin-polarised, light settings) on 4 vCPUs, summing to 6.0 min.", "r²SCAN relaxation (10 atoms, 147 k-points, 6 steps): 15 s on 4 vCPUs (AMD EPYC).", "r²SCAN single point with band energies (10 atoms, 175 k-points, bands at 222 k-points): 45 s on 4 vCPUs (Intel Xeon 6975P-C).", "Together these used 29 vCPU-minutes."]}}